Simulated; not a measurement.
{"formula": "Sr4NF5", "space_group": "Immm", "property": "infrared spectrum", "method": {"name": "r²SCAN, from the harmonic vibrations at Γ and the Born charges", "program": "dft", "known_error": "In our tests of r²SCAN on 200 measured infrared and Raman lines of 41 crystals, half of the frequencies were within 1.6% and nine in ten within 7%, soft ones worst, but no intensity was compared with a measurement."}, "notes": ["By symmetry, the optical modes are 4Ag + 2B1g + 2B2g + 4B3g, seen in Raman spectra alone; 5B1u + 5B2u + 4B3u, seen in infrared spectra alone; and Au, seen in neither.", "Only a few kinds of bond are examined in naming a mode's motion, so it may also stretch others.", "The lines are at their harmonic, transverse frequencies. Stability away from Γ wasn't calculated. Intensities are areas, averaged over directions and for a mole of the formula as it's written. A relative one has the largest as 100, and is null where symmetry forbids the line. Brackets give the direction of the field that is absorbed. Only the main shares of the kinetic energy are given.", "The remaining notes are on the crystal's structure and ground state.", "The gap of a halide in r²SCAN is typically 25 to 35% too narrow, by our tests."], "caution": "Some of these results are doubtful; see the notes after them.", "values": {"infrared_active_lines": 14, "strongest_line_cm-1": 199, "its_intensity_km_per_mol": 620, "total_intensity_km_per_mol": 3578, "highest_polar_longitudinal_frequency_cm-1": 473, "lines": [{"frequency_cm-1": 86, "symmetry": "B3g", "relative_intensity": null, "raman_active": true, "kinetic_energy": "Sr 71%, F 29%"}, {"frequency_cm-1": 90, "symmetry": "B2u (∥ b)", "relative_intensity": 2, "raman_active": false, "kinetic_energy": "Sr 80%, F 18%"}, {"frequency_cm-1": 92, "symmetry": "B1g", "relative_intensity": null, "raman_active": true, "kinetic_energy": "Sr 100%"}, {"frequency_cm-1": 93, "symmetry": "B1u (∥ c)", "relative_intensity": 10, "raman_active": false, "kinetic_energy": "F 86%"}, {"frequency_cm-1": 101, "symmetry": "B3u (∥ a)", "relative_intensity": 3, "raman_active": false, "kinetic_energy": "Sr 85%"}, {"frequency_cm-1": 114, "symmetry": "B2g", "relative_intensity": null, "raman_active": true, "kinetic_energy": "Sr 91%"}, {"frequency_cm-1": 123, "symmetry": "Ag", "relative_intensity": null, "raman_active": true, "kinetic_energy": "Sr 97%"}, {"frequency_cm-1": 148, "symmetry": "B1u (∥ c)", "relative_intensity": 59, "raman_active": false, "kinetic_energy": "Sr 54%, F 23%, N 22%", "motion": "stretches Sr–N and Sr–F"}, {"frequency_cm-1": 166, "symmetry": "B3g", "relative_intensity": null, "raman_active": true, "kinetic_energy": "F 58%, Sr 42%"}, {"frequency_cm-1": 199, "symmetry": "B3u (∥ a)", "relative_intensity": 100, "raman_active": false, "kinetic_energy": "F 85%", "motion": "stretches Sr–F"}, {"frequency_cm-1": 201, "symmetry": "Ag", "relative_intensity": null, "raman_active": true, "kinetic_energy": "Sr 66%, F 34%"}, {"frequency_cm-1": 209, "symmetry": "Au", "relative_intensity": null, "raman_active": false, "kinetic_energy": "F 100%", "motion": "stretches Sr–F"}, {"frequency_cm-1": 210, "symmetry": "B3g", "relative_intensity": null, "raman_active": true, "kinetic_energy": "Sr 75%, F 25%"}, {"frequency_cm-1": 216, "symmetry": "B2u (∥ b)", "relative_intensity": 22, "raman_active": false, "kinetic_energy": "F 69%, Sr 28%", "motion": "stretches Sr–F"}, {"frequency_cm-1": 216, "symmetry": "B2u (∥ b)", "relative_intensity": 92, "raman_active": false, "kinetic_energy": "F 82%", "motion": "stretches Sr–F"}, {"frequency_cm-1": 222, "symmetry": "B3u (∥ a)", "relative_intensity": 44, "raman_active": false, "kinetic_energy": "F 75%, Sr 25%", "motion": "stretches Sr–F"}, {"frequency_cm-1": 237, "symmetry": "B1u (∥ c)", "relative_intensity": 68, "raman_active": false, "kinetic_energy": "F 45%, Sr 44%"}, {"frequency_cm-1": 240, "symmetry": "Ag", "relative_intensity": null, "raman_active": true, "kinetic_energy": "F 64%, Sr 36%"}, {"frequency_cm-1": 250, "symmetry": "B2u (∥ b)", "relative_intensity": 13, "raman_active": false, "kinetic_energy": "F 96%", "motion": "stretches Sr–F"}, {"frequency_cm-1": 259, "symmetry": "B1u (∥ c)", "relative_intensity": 29, "raman_active": false, "kinetic_energy": "F 90%", "motion": "stretches Sr–F"}, {"frequency_cm-1": 263, "symmetry": "B2g", "relative_intensity": null, "raman_active": true, "kinetic_energy": "F 91%", "motion": "stretches Sr–F"}, {"frequency_cm-1": 267, "symmetry": "B1g", "relative_intensity": null, "raman_active": true, "kinetic_energy": "F 100%", "motion": "stretches Sr–F"}, {"frequency_cm-1": 315, "symmetry": "B3g", "relative_intensity": null, "raman_active": true, "kinetic_energy": "F 88%", "motion": "stretches Sr–F"}, {"frequency_cm-1": 319, "symmetry": "B3u (∥ a)", "relative_intensity": 98, "raman_active": false, "kinetic_energy": "N 93%", "motion": "stretches Sr–N"}, {"frequency_cm-1": 334, "symmetry": "Ag", "relative_intensity": null, "raman_active": true, "kinetic_energy": "F 99%", "motion": "stretches Sr–F"}, {"frequency_cm-1": 361, "symmetry": "B1u (∥ c)", "relative_intensity": 10, "raman_active": false, "kinetic_energy": "N 62%, F 35%", "motion": "stretches Sr–N"}, {"frequency_cm-1": 436, "symmetry": "B2u (∥ b)", "relative_intensity": 29, "raman_active": false, "kinetic_energy": "N 85%", "motion": "stretches Sr–N"}]}, "structure": {"cell": {"a": 3.83, "b": 6.911, "c": 13.819}, "sites": [["Sr", "4g", 0, 0.2524, 0], ["Sr", "4i", 0, 0, 0.3065], ["N", "2c", 0.5, 0.5, 0], ["F", "2b", 0, 0.5, 0.5], ["F", "8l", 0, 0.2699, 0.1772]], "relaxed_in": "r²SCAN", "starting_structure": "a calculated one from the Alexandria database"}, "ground_state": {"method": "r²SCAN", "program": "dft", "energy_above_hull_meV_per_atom": 54, "magnetic_order": "none"}, "notes_on_the_results": {"notes": ["The second strongest line, at 319 cm⁻¹, is 98% as strong as the strongest, so a small error could make them change places.", "The Born charges, as means over directions and each element's atoms, are 2.27 for Sr, −2.61 for N and −1.29 for F. A line's dipole needn't follow from the mean Born charges, since their principal values run from 1.80 to 2.69 for Sr, from −3.37 to −2.08 for N and from −1.92 to −0.71 for F."]}, "run_times": {"this_property": ["r²SCAN DFPT Γ-point phonons, permittivity and Born charges with their ground state (10 atoms, 80 k-points, further k-points of its own for the field's response): 26 s on 16 vCPUs (AMD EPYC)."]}}